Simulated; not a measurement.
{"material": "amorphous SiO₂/largely crystalline HfO₂ with an oxide layer of 75% Sn and 25% Ge", "family": "dipole layers between amorphous silica and largely crystalline hafnia", "design": {"dopant": "Sn", "codopant": "Ge", "share": 25}, "added_cations_1e14_per_cm2": {"Ge": 1.81, "Sn": 5.44}, "method": "Learned potentials made this structure. NEP89 quenched the two films, and PET-MAD relaxed them, and then, with every mass set to 25 u, melted the middle of the stack at 5000 K, held it at 3200 K for 4.5 ps, cooled it to 1400 K in 9 ps and then to 100 K, and relaxed it. r²SCAN at 500 eV (PAW, Γ point, dipole correction) then relaxed it for up to 12 steps, towards 0.12 eV/Å. Atoms tagged 0 stayed where the potentials put them, and those tagged 2 moved as one body. The undoped stacks' and crystalline oxides' values were calculated beforehand in the DFT code, with the same PAW files. A threshold shift is the vacuum step of a blank, which is the same stack with a layer of HfO₂, less this stack's.", "check_against_measurements": "This method missed its check: for six elements, differences between mean shifts were 0.32 V off, where 0.25 was allowed and predicting no change gives 0.44. That supports a large change's direction, and not its size. The other quantities are unchecked. No measured shift was compared for Ge. No measured shift was compared for Sn.", "limits": "There is no silicon channel, gate metal or fixed charge, and the layer was put at the interface by hand. The potentials have no explicit long-range electrostatics. PET-MAD's energies favour large dipoles more than r²SCAN's do, so it probably exaggerates differences between layers. The slab's free faces can set its gap. The melt's height is fixed by an assumed volume for each oxide, which the added thickness mostly repeats.", "note": "This is one small glass. Its step scatters from glass to glass by 0.6 to 1.2 V, depending on the layer, so only the mean of many is a prediction. A state's shares are as the DFT code divides it among the atoms, and another division would give other shares.", "zero_of_the_shifts": "The blank only adds HfO₂ to HfO₂, which should shift nothing, yet its vacuum step lies 0.26 ± 0.05 V from that of the stack with no layer, for an unknown cause. So the zero of these shifts is unsure by about that much, and those from the blank were mostly more negative than the measured ones.", "threshold_shift_of_all_cells_V": {"mean": 0.03, "standard_error": 0.074, "cells": 123, "mean_from_the_stack_with_no_layer": 0.295}, "r2SCAN": {"vacuum_step_hafnia_less_silica_eV": -1.622, "slab_gap_eV": 2.805, "highest_filled_state_shares": {"Si": 0.0, "O": 0.95, "Hf": 0.04, "Sn": 0.0, "Ge": 0.0}, "lowest_empty_state_shares": {"Si": 0.03, "O": 0.58, "Hf": 0.04, "Sn": 0.32, "Ge": 0.03}, "threshold_shift_V": -0.47, "largest_force_left_eV_per_angstrom": 0.191, "dopants": {"Ge": {"effective_coordination_number": 3.89, "oxygen_bond_angstrom": 1.767, "share_of_its_oxygens_on_Si": 0.14, "share_of_its_oxygens_on_Hf": 0.43}, "Sn": {"effective_coordination_number": 4.85, "oxygen_bond_angstrom": 2.014, "share_of_its_oxygens_on_Si": 0.4, "share_of_its_oxygens_on_Hf": 0.44}}, "Si_O_Si_bridges": 41, "oxygens_on_one_Si": 14, "O_O_bonds": 0}, "structure_from_the_learned_potentials": {"cell_angstrom": [10.5, 10.5, 29.0], "elements": "Si O Si Si Si O O O O Si O O Si O O O O O Si O O Si O O Si Si O Si O Si O O O O Si O O Si O Si O O O Si Si O Si Si Si O Si O O O Si O O O O O O O O Si O O O O O Si O O O Hf Hf Hf Hf Hf Hf O Hf O Hf O O O O O Hf Hf O O O O Hf O O O Hf O O O O O Hf O O O O Hf Hf Hf Hf O O O O O O O O Hf O Hf O O O Hf O O O O Hf O O O O Hf O Hf O O Hf O Sn Sn O Ge Sn O O O Sn O O O O O Sn O O O O Sn O Ge O O", "tags": "111101100011101111100011001001100010010001111001001111000110010000110111121221211111212122211222211112121211212212112211112112211122112222221222111111111111111111111111", "positions_angstrom": [[9.416, 7.913, 12.002], [6.998, 0.43, 11.311], [6.141, 9.585, 11.012], [2.196, 7.129, 9.349], [8.864, 7.868, 6.23], [9.207, 1.765, 12.187], [1.317, 5.832, 9.794], [5.533, 2.681, 6.567], [7.373, 4.471, 5.927], [2.384, 2.802, 8.782], [1.491, 9.979, 12.383], [9.429, 4.463, 10.13], [4.177, 5.89, 15.507], [10.433, 10.126, 8.458], [4.755, 10.15, 10.356], [8.744, 1.35, 9.619], [9.093, 7.479, 10.446], [2.998, 1.499, 9.537], [7.904, 7.516, 9.327], [9.747, 3.645, 5.278], [7.304, 3.575, 8.371], [9.928, 2.061, 5.658], [4.897, 7.342, 15.25], [2.334, 8.179, 10.555], [4.35, 5.27, 8.687], [6.373, 3.944, 7.077], [2.966, 7.889, 13.075], [0.784, 9.171, 7.446], [3.167, 4.187, 8.568], [1.933, 2.439, 14.874], [0.773, 4.346, 11.96], [6.188, 0.344, 5.548], [8.029, 0.079, 7.394], [1.421, 7.861, 8.131], [0.55, 4.513, 10.391], [2.064, 2.247, 7.319], [4.922, 0.519, 7.901], [5.631, 3.432, 10.772], [10.311, 8.581, 6.309], [8.949, 4.845, 6.06], [3.718, 6.763, 8.766], [7.778, 5.432, 15.318], [5.82, 8.794, 12.375], [8.428, 4.67, 8.893], [4.499, 0.921, 9.41], [1.906, 10.106, 6.762], [2.13, 1.106, 6.186], [8.022, 1.655, 11.056], [5.07, 1.144, 6.401], [5.334, 5.141, 7.418], [4.52, 3.566, 13.654], [2.016, 1.922, 16.372], [5.378, 2.21, 9.754], [7.498, 5.953, 9.229], [7.746, 10.481, 5.788], [3.649, 1.097, 5.602], [9.071, 6.394, 5.554], [5.217, 4.821, 10.017], [3.37, 2.524, 14.141], [9.815, 1.931, 7.287], [0.899, 1.515, 5.187], [4.65, 3.396, 12.044], [9.45, 4.824, 7.617], [9.256, 0.728, 8.226], [8.181, 7.773, 7.714], [7.981, 8.925, 5.348], [2.679, 6.168, 16.154], [7.204, 3.096, 11.158], [8.751, 1.072, 5.071], [1.82, 8.42, 12.087], [6.819, 8.577, 9.902], [1.067, 3.199, 9.595], [0.201, 6.319, 18.066], [7.125, 9.153, 23.5], [6.752, 3.836, 15.975], [8.875, 6.569, 22.401], [5.373, 1.317, 22.399], [3.614, 5.001, 19.814], [5.373, 6.566, 22.402], [6.916, 3.655, 18.144], [5.496, 7.638, 18.623], [5.315, 1.097, 20.327], [7.185, 4.933, 19.742], [5.417, 6.33, 20.249], [1.872, 10.448, 23.87], [8.831, 1.009, 20.27], [0.128, 5.16, 21.922], [1.744, 6.295, 20.276], [0.124, 9.156, 23.501], [1.873, 6.567, 22.406], [0.121, 10.41, 21.917], [1.949, 1.052, 20.222], [0.675, 3.935, 17.789], [3.622, 10.405, 21.915], [0.124, 3.903, 23.503], [7.125, 2.43, 22.111], [1.872, 2.754, 23.926], [6.883, 1.107, 18.44], [8.862, 7.7, 18.524], [0.227, 8.81, 18.266], [7.189, 6.372, 18.339], [8.875, 8.004, 23.928], [9.598, 10.152, 14.782], [5.373, 10.446, 23.872], [7.195, 10.189, 19.828], [0.125, 7.686, 22.111], [8.962, 3.744, 19.583], [7.139, 8.814, 18.298], [8.872, 10.446, 23.876], [3.757, 10.242, 19.779], [8.875, 1.318, 22.4], [3.624, 9.153, 23.499], [0.108, 10.362, 19.727], [1.874, 8.007, 23.929], [3.69, 1.103, 18.282], [3.622, 3.685, 18.304], [7.126, 10.403, 21.915], [3.623, 7.679, 22.114], [5.395, 8.994, 20.147], [1.842, 3.782, 20.053], [4.019, 10.27, 14.847], [5.286, 2.465, 18.677], [0.124, 2.438, 22.108], [1.98, 2.36, 18.397], [8.478, 2.757, 16.288], [7.125, 7.68, 22.112], [8.871, 5.196, 23.872], [0.152, 4.843, 19.708], [8.98, 6.301, 20.176], [2.084, 9.114, 19.904], [5.374, 2.754, 23.925], [3.62, 5.153, 21.919], [8.673, 2.098, 18.101], [5.381, 3.882, 20.149], [7.122, 5.154, 21.917], [3.623, 2.43, 22.112], [5.372, 5.195, 23.875], [3.623, 3.902, 23.502], [8.876, 2.754, 23.928], [1.871, 1.319, 22.397], [8.945, 0.067, 17.475], [5.374, 8.005, 23.926], [7.124, 3.902, 23.5], [1.874, 5.197, 23.882], [10.037, 3.697, 13.414], [5.05, 0.21, 16.449], [1.242, 3.945, 14.848], [8.421, 9.833, 15.997], [0.949, 5.249, 16.322], [0.782, 1.83, 13.845], [5.416, 2.147, 16.592], [9.182, 9.494, 12.007], [1.762, 7.59, 18.702], [6.735, 10.016, 15.572], [0.466, 7.532, 12.28], [5.987, 3.294, 14.241], [4.435, 9.269, 17.79], [3.562, 6.733, 18.553], [10.293, 0.254, 13.057], [8.532, 7.206, 13.202], [4.032, 5.061, 14.1], [8.937, 9.017, 20.045], [5.185, 5.113, 16.494], [4.551, 8.681, 13.866], [8.647, 8.006, 16.22], [8.771, 6.758, 14.9], [0.138, 1.496, 18.537], [10.432, 6.266, 15.004]]}, "structure_after_r2SCAN": {"cell_angstrom": [10.5, 10.5, 29.0], "elements": "Si O Si Si Si O O O O Si O O Si O O O O O Si O O Si O O Si Si O Si O Si O O O O Si O O Si O Si O O O Si Si O Si Si Si O Si O O O Si O O O O O O O O Si O O O O O Si O O O Hf Hf Hf Hf Hf Hf O Hf O Hf O O O O O Hf Hf O O O O Hf O O O Hf O O O O O Hf O O O O Hf Hf Hf Hf O O O O O O O O Hf O Hf O O O Hf O O O O Hf O O O O Hf O Hf O O Hf O Sn Sn O Ge Sn O O O Sn O O O O O Sn O O O O Sn O Ge O O", "tags": "111101100011101111100011001001100010010001111001001111000110010000110111121221211111212122211222211112121211212212112211112112211122112222221222111111111111111111111111", "positions_angstrom": [[9.652, 8.062, 11.736], [7.125, 0.521, 11.368], [6.309, 9.674, 10.954], [2.209, 7.123, 9.339], [8.864, 7.868, 6.23], [9.281, 1.906, 12.295], [1.351, 5.851, 9.957], [5.533, 2.681, 6.567], [7.373, 4.471, 5.927], [2.384, 2.802, 8.782], [1.797, 10.118, 12.206], [9.446, 4.438, 10.101], [4.746, 5.9, 15.243], [10.433, 10.126, 8.458], [4.884, 10.222, 10.381], [8.848, 1.395, 9.652], [9.288, 7.477, 10.267], [3.061, 1.534, 9.553], [7.984, 7.524, 9.295], [9.747, 3.645, 5.278], [7.304, 3.575, 8.371], [9.928, 2.061, 5.658], [5.361, 7.358, 14.924], [2.511, 8.239, 10.455], [4.35, 5.27, 8.687], [6.373, 3.944, 7.077], [3.137, 7.965, 13.007], [0.784, 9.171, 7.446], [3.167, 4.187, 8.568], [2.264, 2.364, 14.66], [0.477, 4.377, 12.124], [6.188, 0.344, 5.548], [8.029, 0.079, 7.394], [1.421, 7.861, 8.131], [0.522, 4.517, 10.493], [2.064, 2.247, 7.319], [4.922, 0.519, 7.901], [5.75, 3.459, 10.618], [10.311, 8.581, 6.309], [8.949, 4.845, 6.06], [3.718, 6.763, 8.766], [8.821, 5.022, 14.46], [6.075, 8.789, 12.269], [8.435, 4.679, 8.884], [4.554, 0.954, 9.396], [1.906, 10.106, 6.762], [2.13, 1.106, 6.186], [8.122, 1.75, 11.063], [5.07, 1.144, 6.401], [5.334, 5.141, 7.418], [4.794, 3.54, 13.424], [2.55, 1.836, 16.112], [5.497, 2.222, 9.637], [7.529, 5.97, 9.277], [7.746, 10.481, 5.788], [3.649, 1.097, 5.602], [9.071, 6.394, 5.554], [5.277, 4.866, 9.969], [3.659, 2.49, 13.899], [9.815, 1.931, 7.287], [0.899, 1.515, 5.187], [4.732, 3.36, 11.846], [9.45, 4.824, 7.617], [9.256, 0.728, 8.226], [8.181, 7.773, 7.714], [7.981, 8.925, 5.348], [3.309, 6.136, 16.04], [7.301, 3.172, 11.093], [8.751, 1.072, 5.071], [2.052, 8.537, 11.968], [7.0, 8.678, 9.866], [1.157, 3.211, 9.757], [0.931, 6.319, 17.734], [7.987, 9.139, 23.113], [7.31, 3.75, 15.53], [9.737, 6.555, 22.014], [6.234, 1.304, 22.011], [4.454, 4.99, 19.44], [6.235, 6.553, 22.015], [7.79, 3.651, 17.596], [6.346, 7.65, 18.305], [6.146, 1.091, 19.906], [8.047, 4.907, 19.348], [6.281, 6.307, 19.872], [2.734, 10.434, 23.482], [9.689, 0.987, 19.867], [0.99, 5.147, 21.535], [2.578, 6.284, 19.844], [0.986, 9.142, 23.114], [2.735, 6.554, 22.018], [0.982, 10.396, 21.53], [2.824, 1.046, 19.81], [1.406, 3.911, 17.459], [4.484, 10.391, 21.527], [0.986, 3.89, 23.116], [7.987, 2.416, 21.724], [2.733, 2.74, 23.539], [7.799, 1.169, 18.09], [9.698, 7.657, 18.183], [1.054, 8.793, 17.866], [8.016, 6.36, 17.966], [9.737, 7.991, 23.541], [9.908, 9.735, 14.28], [6.235, 10.432, 23.484], [8.052, 10.214, 19.468], [0.987, 7.672, 21.724], [9.769, 3.714, 19.154], [7.991, 8.862, 17.904], [9.734, 10.433, 23.488], [4.585, 10.208, 19.42], [9.737, 1.304, 22.013], [4.486, 9.14, 23.112], [0.965, 10.312, 19.382], [2.735, 7.994, 23.542], [4.533, 1.083, 17.85], [4.458, 3.654, 17.932], [7.988, 10.39, 21.528], [4.485, 7.666, 21.726], [6.254, 8.997, 19.793], [2.668, 3.774, 19.68], [4.366, 10.318, 14.691], [6.161, 2.452, 18.303], [0.985, 2.424, 21.721], [2.77, 2.359, 18.085], [9.28, 2.739, 15.49], [7.987, 7.666, 21.724], [9.733, 5.182, 23.485], [0.956, 4.825, 19.381], [9.804, 6.275, 19.809], [2.912, 9.08, 19.521], [6.236, 2.74, 23.538], [4.482, 5.139, 21.532], [9.551, 2.053, 17.58], [6.274, 3.871, 19.714], [7.983, 5.14, 21.53], [4.485, 2.417, 21.724], [6.234, 5.181, 23.488], [4.484, 3.888, 23.115], [9.737, 2.741, 23.541], [2.733, 1.306, 22.01], [9.713, 0.147, 16.829], [6.236, 7.991, 23.538], [7.986, 3.888, 23.113], [2.735, 5.183, 23.494], [10.148, 3.461, 13.687], [5.58, 0.199, 16.162], [1.5, 3.865, 14.665], [8.874, 9.658, 15.669], [1.54, 5.303, 16.031], [0.981, 1.772, 13.766], [6.244, 2.097, 16.197], [9.469, 9.654, 11.549], [2.63, 7.576, 18.269], [7.195, 9.919, 15.289], [0.669, 7.711, 12.166], [6.313, 3.303, 13.89], [5.142, 9.199, 17.498], [4.452, 6.716, 18.216], [10.536, 0.274, 12.771], [8.801, 7.357, 12.958], [4.345, 5.026, 13.931], [9.782, 9.01, 19.65], [5.967, 5.165, 16.02], [4.777, 8.721, 13.682], [9.113, 7.81, 15.881], [9.445, 6.74, 14.456], [0.928, 1.428, 18.175], [11.127, 6.429, 14.721]]}, "run_times": ["melt and quench of 2 cells with the learned potential PET-MAD, 64 runs (168 atoms): 3,478 to 8,667 s each on 4 vCPUs (AMD EPYC).", "r²SCAN relaxation, 128 runs (168 atoms): 98 to 833 s each on 16 vCPUs (AMD EPYC, Intel Xeon).", "HSE06 single point, 4 runs (168 atoms): 520 to 907 s each on 16 vCPUs (AMD EPYC, Intel Xeon)."]}